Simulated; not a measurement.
{"subject": "A step of wet etching: the B–N bond of B(OH)₂–NHBH₂, attacked in water by HF, with 3 further water molecules", "context": "The cluster is a free molecule that stands for one site of boron nitride, with no lattice to hold it. The etchant is met in dilute HF. Clusters and etchants are crossed systematically, so this needn't be a workable etch, and one step's rate isn't a film's etch rate.", "cluster_smiles": "B[NH:2][B:1](O)O", "etchant_smiles": "[FH:3]", "numbered_atoms": "1 is the centre, 2 leaves it, and 3 or an atom like it attacks. Protons on N, O, S and halogens are free to move, so the names are of the starting forms.", "total_charge": 0, "method": {"search": "A learned potential (OrbMol-v2), with a correction for the solvent that we fitted to DFT, searched at random for the complexes, intermediates and saddles, with protons passing directly or by way of the other molecules. It kept only paths on which the named etchant breaks the named bond, though a water may bind the centre too, and which leave the cluster's other bonds whole. So an attack by another of the molecules, on another bond or on a capping group may be faster. Most of that search ran on a quicker network that we taught to copy the potential, which then refined the lowest. All structures are closed shells, so no path by way of radicals, or of the solid's own electrons and holes, was searched.", "structures_and_vibrations": "B3LYP-D4 in PySCF, in a C-PCM continuum of water with SMD's radii (but at least 2 Å for metals), then converged the lowest candidates, followed each saddle downhill to both its ends by relaxations in short steps, and gave the vibrations, by differences of its forces. Its basis is def2-SVP on H to F, and def2-TZVP on heavier atoms without the main groups' f functions, with diffuse functions on N, chalcogens and halogens. Every structure, vibration and energy here is from DFT or beyond. ", "energies": "Final energies are single points by PySCF, in the def2-TZVPD basis with density fitting, in SMD's continuum of water at 25 °C, with SMD18's radii for Br and I and at least 2 Å for each metal. Elements past Kr have def2's scalar-relativistic core potentials, and there is no other relativity, no spin–orbit coupling and no counterpoise correction. The second continuum is C-PCM, with 1.2 times the van der Waals radii (1.32 Å for H, and at least 2.4 Å for metals) and no surface tensions. The values in a vacuum are on the same structures. There most ions with two or more negative charges don't bind their last electrons, which only the basis holds in. CCSD(T) is a composite estimate of its basis limit in a vacuum, with ωB97M-V's solvation energy added: Hartree–Fock in quadruple zeta, MP2's correlation extrapolated from triple and quadruple zeta (both by PySCF), and Psi4's DLPNO-CCSD(T) less its local MP2 in triple zeta, with its normal cut-offs, but for a tight one on pairs and looser ones on triples. The bases are jun-cc-pV(n+d)Z for H, B to F and Al to Cl, cc-pwCVnZ for the d block, and aug-cc-pwCVnZ less its highest diffuse shell for the heavier p block, with core potentials from Cu on. The d block's outer cores and the heavier p block's d shells are correlated, and other cores are frozen. On 14 small reactions of ours, the local approximation was 0.014 eV (0.6% of their mean size) from canonical CCSD(T) on average, and at most 0.04 eV (3%), and bound every complex a little too weakly.", "charges_and_bond_orders": "Charges, Wiberg's bond orders (both in intrinsic atomic orbitals) and frontier levels are ωB97M-V's in SMD. Atoms are numbered by their lines in that point's own structure, and angles are in degrees.", "free_energies": "A free energy adds to each method's energy the zero-point and thermal terms of a rigid rotor and harmonic oscillator, with Grimme's free-rotor entropy for soft modes, at 1 mol/L. Each state is the lowest arrangement that was found for it, with no symmetry number or entropy of conformers, so values are for one bond. Changes of conformer and of hydrogen bonds, the moves of protons away from an intermediate's centre or within the reactants' and products' complexes, and a metal's uptake of water are all taken to be fast.", "barriers_and_rates": "The barrier is the largest rise in free energy along the path, from the separate reactants, their complex, or any intermediate that is reached before that rise's top. B3LYP-D4, with estimated thermal terms, judges which minima off the path are so reached. But where such a minimum seemed deep enough to raise the barrier, and its way in lay within about 30 kJ/mol of that top, ωB97M-V at 25 °C settles it for all methods. Every method's barrier is along the path that is lowest by ωB97M-V, which needn't be its own lowest. Rates are Eyring's, with no tunnelling or recrossing. The continuum is that of pure water at 25 °C at every temperature, which is a rough stand-in for a hot or concentrated bath, and its own entropy is counted in the energy. Bringing molecules together costs a gas's entropy here, so a barrier from the separate reactants probably grows too fast with temperature, by roughly 15 kJ/mol in 100 K, and these rates give no reliable activation energy."}, "known_errors": "These calculations missed their check against measurements, in every method. On 31 measured rates of molecules in water, ωB97M-V's barriers are 13 kJ/mol (17%) off on average, which is over a hundredfold in rate. It orders 49 of 53 clearly different pairs of molecules' rates rightly, but its differences are about as far off as the measured ones are large. Against 19 etch rates of Si, Ge and their compounds, each taken as one site's barrier, it's 27 kJ/mol (30%) off, and orders only 16 of 21 clear pairs rightly, so it doesn't predict selectivities. Its 22 activation energies are 30 kJ/mol (51%) too low on average. No molecule tested an oxidation, fluoride's attack on Si, or any bond of Si or Ge but Si–O, and nothing tested HfO₂, ZrO₂, a low-k film or any III–V compound but AlN. In our own tests, three new searches in place of the one, with an earlier and less thorough way of following them up, moved 102 barriers by 4 kJ/mol (6%) on average, 13 of them by over 10, and by at most 26. Converging and vibrating the structures again in a triple-zeta basis on every atom moved 21 smaller cases' barriers by 1.2 kJ/mol (1.4%) on average, and by at most 4. The forces leave out the grid's response. Adding it, on a finer grid, moved 34 structures' free energies by 0.3 kJ/mol on average (0.4% of a typical barrier), and by at most 3.", "separate_reactants": {"about": "The zero of every level is the cluster alone at 1 mol/L, and the etchant together with its waters at 1 mol/L, each in the continuum.", "cluster": {"centre": "B3", "centre's_charge": 0.95, "centre's_neighbours": [{"atoms": "B3–N2", "group": "NH(B), which leaves", "length_ang": 1.45, "bond_order": 0.92, "charge": -0.84, "hydrogen_bonds_accepted": 0}, {"atoms": "B3–O4", "group": "OH", "length_ang": 1.37, "bond_order": 1.01, "charge": -0.74, "hydrogen_bonds_accepted": 0, "angle_from_the_leaving_atom": 123}, {"atoms": "B3–O5", "group": "OH", "length_ang": 1.371, "bond_order": 1.02, "charge": -0.73, "hydrogen_bonds_accepted": 0, "angle_from_the_leaving_atom": 118}], "highest_filled_eV": -11.04, "lowest_empty_eV": 0.712}, "etchant_with_its_waters": {"molecules": "HF + 3 H₂O", "highest_filled_eV": -11.694}}, "mechanism": "associative: the centre takes a new group, and the bond breaks afterwards", "lowest_path_found": [{"point": "the reactants' complex", "molecules": "B₂H₅NO₂ + HF + 3 H₂O", "free_energy_at_25_C_kJ_per_mol": {"ωB97M-V": 23.8, "PBE0-D3(BJ)": 20.4, "r²SCAN-D4": 19.8, "LC-ωPBE-D3(BJ)": 25.9, "CCSD(T)": 24.8, "ωB97M-V in C-PCM": 21.6}, "energy_without_thermal_terms_by_ωB97M-V_kJ_per_mol": -24.3, "centre": "B3", "centre's_charge": 0.93, "centre's_neighbours": [{"atoms": "B3–N2", "group": "NH(B), which leaves", "length_ang": 1.453, "bond_order": 0.92, "charge": -0.83, "hydrogen_bonds_accepted": 0}, {"atoms": "B3–O4", "group": "OH", "length_ang": 1.38, "bond_order": 0.97, "charge": -0.71, "hydrogen_bonds_accepted": 1, "angle_from_the_leaving_atom": 121}, {"atoms": "B3–O5", "group": "OH", "length_ang": 1.359, "bond_order": 1.07, "charge": -0.74, "hydrogen_bonds_accepted": 0, "angle_from_the_leaving_atom": 118}], "imaginary_modes_counted_as_real_per_cm": ["11i"]}, {"point": "saddle 1", "what": "Between the two ends of its descents, B3–F6 forms and H15 moves from F6 to O7.", "unstable_mode_per_cm": "315i", "that_mode_mostly_changes": ["B3–F6", "F6–H15"], "free_energy_at_25_C_kJ_per_mol": {"ωB97M-V": 57.7, "PBE0-D3(BJ)": 59.0, "r²SCAN-D4": 51.9, "LC-ωPBE-D3(BJ)": 59.1, "CCSD(T)": 66.6, "ωB97M-V in C-PCM": 65.6}, "energy_without_thermal_terms_by_ωB97M-V_kJ_per_mol": 10.1, "centre": "B3", "centre's_charge": 0.9, "centre's_neighbours": [{"atoms": "B3–N2", "group": "NH(B), which leaves", "length_ang": 1.479, "bond_order": 0.84, "charge": -0.82, "hydrogen_bonds_accepted": 0}, {"atoms": "B3–O4", "group": "OH", "length_ang": 1.393, "bond_order": 0.96, "charge": -0.76, "hydrogen_bonds_accepted": 0, "angle_from_the_leaving_atom": 121}, {"atoms": "B3–O5", "group": "OH", "length_ang": 1.408, "bond_order": 0.91, "charge": -0.73, "hydrogen_bonds_accepted": 1, "angle_from_the_leaving_atom": 114}, {"atoms": "B3–F6", "group": "F", "length_ang": 1.924, "bond_order": 0.28, "charge": -0.59, "hydrogen_bonds_accepted": 1, "angle_from_the_leaving_atom": 100}], "other_changing_bonds": [{"atoms": "F6–H15", "length_ang": 1.267, "bond_order": 0.3}, {"atoms": "O7–H15", "length_ang": 1.107, "bond_order": 0.53}]}, {"point": "intermediate 1", "what": "an adduct", "molecules": "B₂H₅NO₂F⁻ + H₃O⁺ + 2 H₂O", "free_energy_at_25_C_kJ_per_mol": {"ωB97M-V": 39.6, "PBE0-D3(BJ)": 37.8, "r²SCAN-D4": 31.5, "LC-ωPBE-D3(BJ)": 40.3, "CCSD(T)": 44.0, "ωB97M-V in C-PCM": 43.8}, "energy_without_thermal_terms_by_ωB97M-V_kJ_per_mol": -18.3, "centre": "B3", "centre's_charge": 0.91, "centre's_neighbours": [{"atoms": "B3–N2", "group": "NH(B), which leaves", "length_ang": 1.519, "bond_order": 0.79, "charge": -0.81, "hydrogen_bonds_accepted": 0}, {"atoms": "B3–O4", "group": "OH", "length_ang": 1.452, "bond_order": 0.81, "charge": -0.76, "hydrogen_bonds_accepted": 1, "angle_from_the_leaving_atom": 113}, {"atoms": "B3–O5", "group": "OH", "length_ang": 1.488, "bond_order": 0.74, "charge": -0.73, "hydrogen_bonds_accepted": 1, "angle_from_the_leaving_atom": 112}, {"atoms": "B3–F6", "group": "F", "length_ang": 1.474, "bond_order": 0.64, "charge": -0.51, "hydrogen_bonds_accepted": 1, "angle_from_the_leaving_atom": 109}]}, {"point": "saddle 2", "what": "Between the two ends of its descents, H21 moves from O9 to N2.", "unstable_mode_per_cm": "1046i", "that_mode_mostly_changes": ["O9–H21", "N2–H21"], "free_energy_at_25_C_kJ_per_mol": {"ωB97M-V": 68.9, "PBE0-D3(BJ)": 63.9, "r²SCAN-D4": 57.2, "LC-ωPBE-D3(BJ)": 65.2, "CCSD(T)": 73.9, "ωB97M-V in C-PCM": 71.8}, "energy_without_thermal_terms_by_ωB97M-V_kJ_per_mol": 17.4, "centre": "B3", "centre's_charge": 0.93, "centre's_neighbours": [{"atoms": "B3–N2", "group": "NH₂(B), which leaves", "length_ang": 1.585, "bond_order": 0.65, "charge": -0.82, "hydrogen_bonds_accepted": 0}, {"atoms": "B3–O4", "group": "OH", "length_ang": 1.455, "bond_order": 0.8, "charge": -0.77, "hydrogen_bonds_accepted": 1, "angle_from_the_leaving_atom": 112}, {"atoms": "B3–O5", "group": "OH", "length_ang": 1.451, "bond_order": 0.82, "charge": -0.76, "hydrogen_bonds_accepted": 1, "angle_from_the_leaving_atom": 107}, {"atoms": "B3–F6", "group": "F", "length_ang": 1.446, "bond_order": 0.7, "charge": -0.53, "hydrogen_bonds_accepted": 0, "angle_from_the_leaving_atom": 107}], "other_changing_bonds": [{"atoms": "N2–H21", "length_ang": 1.278, "bond_order": 0.4}, {"atoms": "O9–H21", "length_ang": 1.255, "bond_order": 0.39}]}, {"point": "intermediate 2", "what": "an adduct", "molecules": "B₂H₆NO₂F + 3 H₂O", "free_energy_at_25_C_kJ_per_mol": {"ωB97M-V": 42.5, "PBE0-D3(BJ)": 47.3, "r²SCAN-D4": 42.9, "LC-ωPBE-D3(BJ)": 45.0, "CCSD(T)": 42.4, "ωB97M-V in C-PCM": 43.1}, "energy_without_thermal_terms_by_ωB97M-V_kJ_per_mol": -10.1, "centre": "B3", "centre's_charge": 0.96, "centre's_neighbours": [{"atoms": "B3–N2", "group": "NH₂(B), which leaves", "length_ang": 1.771, "bond_order": 0.43, "charge": -0.77, "hydrogen_bonds_accepted": 0}, {"atoms": "B3–O4", "group": "OH", "length_ang": 1.429, "bond_order": 0.85, "charge": -0.76, "hydrogen_bonds_accepted": 1, "angle_from_the_leaving_atom": 105}, {"atoms": "B3–O5", "group": "OH", "length_ang": 1.405, "bond_order": 0.91, "charge": -0.8, "hydrogen_bonds_accepted": 0, "angle_from_the_leaving_atom": 108}, {"atoms": "B3–F6", "group": "F", "length_ang": 1.413, "bond_order": 0.73, "charge": -0.5, "hydrogen_bonds_accepted": 0, "angle_from_the_leaving_atom": 102}]}, {"point": "saddle 3", "what": "Between the two ends of its descents, B3–N2 breaks.", "unstable_mode_per_cm": "212i", "that_mode_mostly_changes": ["N2–B3"], "free_energy_at_25_C_kJ_per_mol": {"ωB97M-V": 41.0, "PBE0-D3(BJ)": 46.0, "r²SCAN-D4": 40.7, "LC-ωPBE-D3(BJ)": 45.6, "CCSD(T)": 42.0, "ωB97M-V in C-PCM": 40.0}, "energy_without_thermal_terms_by_ωB97M-V_kJ_per_mol": -11.0, "note": "By ωB97M-V, with the thermal terms, it lies under a neighbouring minimum, and so is no barrier from that side.", "centre": "B3", "centre's_charge": 0.98, "centre's_neighbours": [{"atoms": "B3–N2", "group": "NH₂(B), which leaves", "length_ang": 1.897, "bond_order": 0.34, "charge": -0.78, "hydrogen_bonds_accepted": 0}, {"atoms": "B3–O4", "group": "OH", "length_ang": 1.415, "bond_order": 0.88, "charge": -0.75, "hydrogen_bonds_accepted": 1, "angle_from_the_leaving_atom": 102}, {"atoms": "B3–O5", "group": "OH", "length_ang": 1.39, "bond_order": 0.95, "charge": -0.79, "hydrogen_bonds_accepted": 0, "angle_from_the_leaving_atom": 107}, {"atoms": "B3–F6", "group": "F", "length_ang": 1.399, "bond_order": 0.75, "charge": -0.49, "hydrogen_bonds_accepted": 0, "angle_from_the_leaving_atom": 100}]}, {"point": "the products' complex", "molecules": "BH₂O₂F + BH₄N + 3 H₂O", "free_energy_at_25_C_kJ_per_mol": {"ωB97M-V": -17.0, "PBE0-D3(BJ)": -13.9, "r²SCAN-D4": -17.5, "LC-ωPBE-D3(BJ)": -11.0, "CCSD(T)": -17.0, "ωB97M-V in C-PCM": -16.7}, "energy_without_thermal_terms_by_ωB97M-V_kJ_per_mol": -60.5, "centre": "B3", "centre's_charge": 1.04, "centre's_neighbours": [{"atoms": "B3–N2", "group": "NH₂(B), which leaves", "length_ang": 3.959, "bond_order": 0, "charge": -0.78, "hydrogen_bonds_accepted": 1}, {"atoms": "B3–O4", "group": "OH", "length_ang": 1.353, "bond_order": 1.05, "charge": -0.77, "hydrogen_bonds_accepted": 0}, {"atoms": "B3–O5", "group": "OH", "length_ang": 1.351, "bond_order": 1.05, "charge": -0.77, "hydrogen_bonds_accepted": 0}, {"atoms": "B3–F6", "group": "F", "length_ang": 1.365, "bond_order": 0.81, "charge": -0.47, "hydrogen_bonds_accepted": 0}]}], "barrier": {"at_25_C_kJ_per_mol": {"ωB97M-V": 68.9, "PBE0-D3(BJ)": 63.9, "r²SCAN-D4": 57.2, "LC-ωPBE-D3(BJ)": 65.2, "CCSD(T)": 73.9, "ωB97M-V in C-PCM": 71.8}, "range_over_the_methods_kJ_per_mol": 16.7, "that_range_as_percent_of_ωB97M-V's_barrier": 24, "by_ωB97M-V_it_runs": "from the separate reactants to saddle 2", "its_parts_by_ωB97M-V_kJ_per_mol": {"energy_in_a_vacuum": 9.8, "the_continuum": 7.6, "zero_point_energy": 0.4, "thermal_enthalpy": -1.7, "minus_T_times_entropy": 52.8}, "the_same_rise_by_the_structures'_B3LYP-D4_kJ_per_mol": 68.6}, "rates": [{"celsius": 25, "barrier_by_ωB97M-V_kJ_per_mol": 68.9, "log10_of_the_rate_per_second_with_1_mol_per_L_of_etchant": {"ωB97M-V": 0.7, "PBE0-D3(BJ)": 1.6, "r²SCAN-D4": 2.8, "LC-ωPBE-D3(BJ)": 1.4, "CCSD(T)": -0.2, "ωB97M-V in C-PCM": 0.2}, "log10_of_the_dilute_rate_constant_from_the_separate_reactants_by_ωB97M-V_L_per_mol_s": 0.7}, {"celsius": 80, "barrier_by_ωB97M-V_kJ_per_mol": 78.9, "log10_of_the_rate_per_second_with_1_mol_per_L_of_etchant": {"ωB97M-V": 1.2, "PBE0-D3(BJ)": 1.9, "r²SCAN-D4": 2.9, "LC-ωPBE-D3(BJ)": 1.7, "CCSD(T)": 0.5, "ωB97M-V in C-PCM": 0.8}}], "other_minima": [{"point": "intermediate 3", "what": "an adduct", "molecules": "B₂H₆NO₂F + 3 H₂O", "free_energy_at_25_C_kJ_per_mol": {"ωB97M-V": 21.4, "PBE0-D3(BJ)": 22.9, "r²SCAN-D4": 20.2, "LC-ωPBE-D3(BJ)": 21.8, "CCSD(T)": 22.6, "ωB97M-V in C-PCM": 22.2}, "energy_without_thermal_terms_by_ωB97M-V_kJ_per_mol": -29.7, "centre": "B3", "centre's_charge": 0.94, "centre's_neighbours": [{"atoms": "B3–N2", "group": "NH(B), which leaves", "length_ang": 1.508, "bond_order": 0.8, "charge": -0.82, "hydrogen_bonds_accepted": 0}, {"atoms": "B3–O4", "group": "OH₂", "length_ang": 1.568, "bond_order": 0.59, "charge": -0.62, "hydrogen_bonds_accepted": 0, "angle_from_the_leaving_atom": 107}, {"atoms": "B3–O5", "group": "OH", "length_ang": 1.439, "bond_order": 0.84, "charge": -0.76, "hydrogen_bonds_accepted": 1, "angle_from_the_leaving_atom": 115}, {"atoms": "B3–F6", "group": "F", "length_ang": 1.422, "bond_order": 0.72, "charge": -0.52, "hydrogen_bonds_accepted": 0, "angle_from_the_leaving_atom": 112}], "imaginary_modes_counted_as_real_per_cm": ["48i"]}], "net_reaction": {"about": "That bond's reaction with the neutral reagent, between separate molecules in the continuum with no explicit water, each at 1 mol/L but for water, which is pure. Against eight measured equilibria, ωB97M-V's net reactions are 28 kJ/mol (109%) too favourable for the four in which HF replaces a borate's OH, and 6 (47%) off on average for the rest. Against the NBS tables (Wagman et al., J. Phys. Chem. Ref. Data 11, Suppl. 2, 1982), ωB97M-V in SMD hydrates a lone HF 14 kJ/mol (43%) too weakly, and a water 4 kJ/mol (16%) too strongly, which by itself makes the side with HF too high.", "smiles": "BNB(O)O + F >> BN + OB(O)F", "free_energy_at_25_C_kJ_per_mol": {"ωB97M-V": -60.4, "PBE0-D3(BJ)": -58.0, "r²SCAN-D4": -64.5, "LC-ωPBE-D3(BJ)": -58.8, "CCSD(T)": -57.8, "ωB97M-V in C-PCM": -61.8}, "energy_without_thermal_terms_by_ωB97M-V_kJ_per_mol": -54.2}, "other_saddles_or_held_points": {"about": "These are the structures' own B3LYP-D4 energies, with no thermal terms, above the reactants' complex. None is on the paths above.", "list": [{"between": ["intermediate 3", "intermediate 1"], "is_a_saddle": true, "energy_kJ_per_mol": 16.9, "changing_bonds_ang": ["O–H 1.22", "O–H 1.20"]}, {"between": ["intermediate 3", "intermediate 2"], "is_a_saddle": true, "energy_kJ_per_mol": 59.2, "changing_bonds_ang": ["N–H 1.35", "O–H 1.18", "O–H 1.02", "O–H 1.55"]}, {"between": ["the products' complex", "intermediate 1"], "is_a_saddle": true, "energy_kJ_per_mol": 68.2, "changing_bonds_ang": ["N–B 1.61", "N–H 1.31", "O–H 1.21"]}]}, "starts_in_the_search": 9204, "series": ["B(OH)₂ bound to a bridge, in which what changes is the group that leaves", "B(OH)₂–NHBH₂ with each etchant"], "structures_ang": {"the separate cluster": ["B -0.604 -0.347 1.533", "N -0.762 0.022 0.189", "B 0.269 0.190 -0.817", "O 1.601 -0.003 -0.561", "O -0.127 0.558 -2.077", "H 0.505 -0.570 1.964", "H -1.569 -0.442 2.252", "H -1.710 0.199 -0.141", "H 1.787 -0.260 0.355", "H 0.612 0.653 -2.698"], "the reactants' complex": ["B 0.022 -4.093 -0.453", "N -0.658 -3.073 0.227", "B -0.579 -1.639 0.008", "O 0.240 -1.111 -0.970", "O -1.334 -0.826 0.793", "F 2.303 2.514 -0.511", "O 0.881 2.916 1.840", "O 0.383 1.551 -1.581", "O -1.274 1.897 0.524", "H -0.154 -5.248 -0.147", "H 0.785 -3.809 -1.349", "H -1.291 -3.349 0.977", "H 0.732 -1.781 -1.471", "H -1.267 0.148 0.639", "H 1.492 2.083 -1.001", "H 1.491 2.871 1.073", "H 0.848 3.854 2.080", "H 0.418 0.570 -1.470", "H -0.348 1.807 -0.963", "H -2.100 2.386 0.656", "H -0.591 2.332 1.098"], "saddle 1": ["B 0.190 1.416 1.914", "N -0.232 1.055 0.639", "B -1.570 0.600 0.203", "O -2.676 0.737 1.039", "O -1.807 0.726 -1.179", "F -1.315 -1.304 0.320", "O 0.674 -1.851 -0.852", "O 0.192 -0.195 -2.809", "O 2.738 -0.996 0.551", "H 1.345 1.726 2.109", "H -0.599 1.420 2.835", "H 0.470 1.054 -0.099", "H -2.430 0.789 1.974", "H -2.709 0.478 -1.429", "H -0.246 -1.625 -0.279", "H 0.614 -1.243 -1.660", "H 1.462 -1.540 -0.307", "H 0.850 0.504 -2.940", "H -0.550 0.231 -2.310", "H 2.464 -0.298 1.168", "H 3.135 -1.683 1.112"], "intermediate 1": ["B -1.450 -1.158 2.932", "N -0.791 -0.125 2.281", "B -0.268 -0.038 0.858", "O -0.649 -1.171 0.032", "O -0.671 1.231 0.194", "F 1.202 0.060 0.902", "O 2.693 1.081 -1.164", "O -0.382 -1.049 -2.630", "O 0.293 1.379 -2.108", "H -1.710 -2.187 2.341", "H -1.771 -1.049 4.096", "H 0.069 0.444 -2.461", "H -0.798 -1.974 0.552", "H -1.634 1.341 0.203", "H 2.313 0.729 -0.329", "H 3.162 1.892 -0.913", "H 1.281 1.350 -1.876", "H 0.344 -1.614 -2.936", "H -0.475 -1.232 -1.654", "H -0.169 1.382 -1.152", "H -0.588 0.707 2.834"], "saddle 2": ["B 0.430 -2.460 0.042", "N -0.295 -1.288 -0.367", "B 0.338 -0.236 -1.369", "O 1.617 0.270 -0.894", "O -0.625 0.839 -1.518", "F 0.536 -0.916 -2.629", "O -2.226 1.785 0.444", "O 1.698 1.274 1.611", "O -0.660 0.067 1.740", "H 1.628 -2.390 0.165", "H -0.162 -3.476 0.305", "H -1.268 -1.494 -0.616", "H 2.317 -0.395 -0.966", "H 0.195 0.584 1.835", "H -3.139 1.499 0.288", "H -1.335 0.734 1.424", "H 1.667 2.242 1.580", "H -0.287 1.531 -2.105", "H -1.714 1.483 -0.352", "H 1.740 0.980 0.661", "H -0.455 -0.634 0.720"], "intermediate 2": ["B -2.321 0.491 -1.654", "N -0.873 0.451 -1.539", "B -0.352 -1.093 -0.846", "O 1.076 -1.048 -0.863", "O -0.933 -1.228 0.425", "F -0.890 -2.026 -1.761", "O 0.203 2.291 0.436", "O 2.699 -0.924 1.325", "O 0.485 0.294 2.310", "H -2.838 0.147 -2.683", "H -2.963 0.832 -0.697", "H -0.480 1.143 -0.871", "H 1.456 -1.075 -1.753", "H -0.488 -0.704 1.124", "H 2.171 -1.044 0.497", "H 2.870 -1.821 1.650", "H -0.379 0.513 -2.434", "H 1.359 -0.142 2.148", "H 0.288 1.664 1.192", "H -0.455 2.941 0.722", "H 0.367 0.338 3.271"], "saddle 3": ["B -2.331 0.506 -1.710", "N -0.900 0.505 -1.573", "B -0.351 -1.140 -0.804", "O 1.060 -1.046 -0.856", "O -0.937 -1.205 0.455", "F -0.910 -2.044 -1.715", "O 0.191 2.313 0.471", "O 2.729 -0.925 1.318", "O 0.509 0.281 2.311", "H -2.827 0.132 -2.741", "H -3.001 0.839 -0.768", "H -0.506 1.168 -0.883", "H 1.423 -1.127 -1.750", "H -0.465 -0.691 1.146", "H 2.196 -1.048 0.496", "H 2.905 -1.821 1.643", "H -0.368 0.531 -2.445", "H 1.386 -0.149 2.147", "H 0.288 1.672 1.212", "H -0.472 2.950 0.775", "H 0.380 0.298 3.271"], "the products' complex": ["B -0.568 -2.283 1.002", "N -1.211 -1.623 -0.042", "B 2.532 -0.336 0.044", "O 2.086 0.681 0.816", "O 2.110 -0.724 -1.179", "F 3.565 -1.058 0.569", "O -2.017 0.980 1.482", "O -0.023 0.572 -2.149", "O -0.046 2.163 0.045", "H -1.192 -3.065 1.682", "H 0.595 -2.056 1.228", "H -2.172 -1.824 -0.310", "H 1.328 1.219 0.474", "H 1.341 -0.220 -1.560", "H 0.112 1.011 -3.002", "H -1.864 0.083 1.127", "H -2.924 1.200 1.217", "H -0.739 -0.999 -0.695", "H -0.100 1.295 -1.481", "H -0.002 3.127 0.132", "H -0.812 1.860 0.598"], "intermediate 3": ["B 0.384 1.676 -2.433", "N -0.559 0.777 -1.955", "B -0.396 -0.342 -0.957", "O -1.180 0.078 0.335", "O 0.968 -0.662 -0.630", "F -1.078 -1.525 -1.351", "O -1.031 -1.691 2.235", "O -0.322 2.380 1.273", "O 1.553 -2.139 1.569", "H 0.073 2.532 -3.232", "H 1.535 1.612 -2.050", "H -1.515 0.886 -2.295", "H -1.158 -0.619 1.077", "H 1.577 0.058 -0.853", "H 0.030 2.883 0.520", "H -0.098 -1.996 2.083", "H -1.589 -2.465 2.062", "H -0.848 0.949 0.718", "H 0.437 2.267 1.868", "H 1.804 -3.030 1.285", "H 1.414 -1.626 0.731"]}, "run_times": ["search by a learned potential (OrbMol-v2) plus a model of solvation, 2 runs (11 to 21 atoms): 238 to 1,110 s each on 16 vCPUs (AMD EPYC).", "convergence of saddles, with the descents to their ends, by B3LYP-D4 in C-PCM water, in PySCF, 7 runs (21 atoms): 235 to 540 s each on 8 vCPUs (AMD EPYC).", "relaxation of the lowest candidates by B3LYP-D4 in C-PCM water, in PySCF, 5 runs (21 atoms): 208 to 452 s each on 8 vCPUs (AMD EPYC).", "vibrations by B3LYP-D4 in C-PCM water, in PySCF, 8 runs (21 atoms): 256 to 373 s each on 16 vCPUs (AMD EPYC).", "def2-TZVPD single points in PySCF, in four functionals in SMD water, and in ωB97M-V also in C-PCM and a vacuum, 17 runs (2 to 21 atoms): 11 to 672 s each on 4 vCPUs (AMD EPYC, Intel Xeon).", "search by a learned potential (OrbMol-v2) plus a model of solvation, 4 runs (2 to 10 atoms): 11 to 325 s each on 4 vCPUs (AMD EPYC, Intel Xeon).", "relaxation of the lowest candidates by B3LYP-D4 in C-PCM water, in PySCF, 5 runs (2 to 11 atoms): 12 to 117 s each on 4 vCPUs (AMD EPYC).", "vibrations by B3LYP-D4 in C-PCM water, in PySCF, 5 runs (2 to 11 atoms): 7 to 113 s each on 4 vCPUs (AMD EPYC)."]}